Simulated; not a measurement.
{"formula": "MoCo5", "space_group": "P-62m", "property": "orbital make-up of the electronic states", "method": {"name": "r²SCAN, with Löwdin's projections of the states", "program": "our DFT code", "known_error": "In our tests on 61 crystals, our DFT code and VASP agreed within 0.05 eV on a centre and 1 point on a share nine times in ten, but another choice of orbitals often changes a share by 10 to 60% of itself, and typically moves a centre by 0.1 eV, or by 0.3 for an early metal's d and 0.7 for a metal's p."}, "notes": ["Our DFT code projects the states on free atoms' orbitals, made orthogonal by Löwdin's method, and our own script averages over energy, so counts and shares are approximate.", "A shell's centre is the mean energy of the middle 80% of its filled states, over all its element's atoms, and its marks are the means around their 10% and 90% points. Its count includes its share of the bonds, so a formally empty shell has one too.", "Energies are from the Fermi level, and states are counted down to −12 eV, or −17 for Mo 4d. A shell may have gaps between its marks, so its centre is a mean and needn't be a level. Weight in a distant band can pull a mark far out, and the centre too.", "Densities of states are of both spins, and are converged to about 5%, except beside narrow peaks and in dips. Those at the Fermi level are averaged over about 0.1 eV, so beside a steep edge they take in its tail.", "The rest of the states lies in shells that aren't named, such as most elements' outer s, or in no orbital, as between the atoms. Most metals' empty p shells aren't projected on, so their neighbours' counts and shares take in part of that weight.", "The remaining notes are on the crystal's structure and ground state.", "r²SCAN puts the magnetic metals Cr, Fe and Co too low in energy beside many of their compounds, so one that has been made can seem unstable, most of all where that element is among its competing phases.", "r²SCAN can give a metal moments that are too large, or that the real one lacks, and can choose the wrong order."], "values": {"filled_shells": {"Mo 4d": {"electrons_per_atom": 5.4, "centre_eV": -3.25, "lower_mark_eV": -5.3, "upper_mark_eV": -0.6}, "Co 3d": {"electrons_per_atom": 7.8, "centre_eV": -2.46, "lower_mark_eV": -4.6, "upper_mark_eV": -0.7}}, "states_at_the_fermi_level_per_eV_per_atom": 0.95, "mean_states_per_eV_per_atom_in_ranges_from_the_fermi_level": {"−1.5 to 0 eV": 1.46, "−0.3 to 0 eV": 1.0, "0 to 0.3 eV": 1.01, "0 to 1.5 eV": 1.0}, "shares_at_the_fermi_level_percent": {"Co 3d": 78, "Mo 4d": 13, "the rest": 9}, "states_at_the_fermi_level_per_eV_per_atom_of_its_element": {"Mo 4d": 0.74, "Co 3d": 0.88}}, "structure": {"cell": {"a": 4.374, "c": 4.1}, "sites": [["Mo", "1a", 0, 0, 0], ["Co", "2c", "1/3", "2/3", 0], ["Co", "3g", 0.3498, 0, 0.5]], "relaxed_in": "r²SCAN", "starting_structure": "a calculated one from the Alexandria database"}, "ground_state": {"method": "r²SCAN", "program": "our DFT code", "energy_above_hull_meV_per_atom": 174, "magnetic_order": "ferromagnetic"}, "notes_on_the_results": {"notes": ["Within 1.5 eV of the Fermi level the density of states, per eV and atom and averaged over about 0.1 eV, is highest (2.19) at the lower end of that range. Within 1.5 eV of the Fermi level it is lowest (0.76) at +0.50 eV."]}, "run_times": {"this_property": ["Our DFT code, r²SCAN single point with density of states (6 atoms, 9×9×9 k-mesh, 4,624-point k-mesh for the density of states, spin-polarised): 30 s on 16 vCPUs (Intel Xeon)."]}}